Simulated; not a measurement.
{"series": "Guests making the same hops into vacancies of amorphous Ni₅₅W₄₅, in which only the guest changes", "guest": "W", "host": "amorphous Ni₅₅W₄₅", "what": "One W atom on a site of Ni or W, hopping into a vacancy of that site's element beside it. A real glass needn't diffuse by vacancies, which can close up, above all when it's warm.", "method": "Plane-wave PAW DFT in our DFT code, in neutral cells at the host's own lattice, with a Gaussian smearing of 0.1 eV and no vibrational terms. r²SCAN relaxed the atoms to about 0.025 eV/Å, and ran climbing-image elastic bands to 0.06, at the one k-point (¼, ¼, ¼) and without the program's default test that a top has only one unstable direction. Its energies are single points with a search for lower electronic states, on a shifted 2×2×2 mesh, with a smooth cutoff centred on 510 eV, and are extrapolated to no smearing. PBEsol and RPBE have the same structures, scaled to the host's volume in that functional, with no relaxation or search of their own, so a very low barrier can come out negative. They start from r²SCAN's state, or for a foreign guest from V to Ni afresh, with a moment on it.", "search": "The learned potential PET-MAD-S 1.6 tried 24 random vacancies, each with up to three of its nearest like atoms. 18 stayed open at both ends of a hop with a barrier, and each took its easiest such hop. r²SCAN ran 12 of them for the host's own atom, and these are among those that it confirmed. So they aren't a fair sample of all its sites, and probably favour that atom over a guest. A guest starts from that atom's band. The potential also relaxed three bowed paths for it, and r²SCAN ran the lowest that went another way, if that was about as low. Other neighbours' hops, and the vacancy's way back round the guest, weren't tried.", "definitions": "The substitution energy is that of exchanging a host atom for the guest, with both elements as reservoirs. It and the binding count from any lower state to which the host relaxed once its atom was put back (host_settled_by_eV). A vacancy's formation energy is against its own element too. The binding is positive where the guest makes the vacancy cheaper to form. The barrier is the path's top over its start. The activation over the host's own atom is the guest's barrier, less that atom's on the same hop and less the binding. An element's reference is its crystal, relaxed in each functional: body-centred cubic W; face-centred cubic Ni (μB an atom: 0.7 in r²SCAN, 0.6 in PBEsol, 0.7 in RPBE). A rate is (kT/h) exp(−barrier/kT), with that prefactor assumed, for a guest that is already at the start. It ignores the hop back, and so is no rate of diffusion. Neighbours lie within 0.45 Å of the sum of the two covalent radii. Charges and volumes are Bader's, and are null where the program warned of unstable basins at or beside the guest, and for Be, whose charges proved erratic. Moments are Hirshfeld's, and in a host that is otherwise no magnet a small one on the cell alone may be an artefact. atoms_near lists those within 3.6 Å of the guest, by their x, y and z from it in Å. band is at the one k-point, and gives each image's distance of the guest from its start in Å, and its energy in eV. Of the other bands, an unfinished one was usually stopped as too high, so its top is no saddle, and one to no well ends under 0.05 eV below its top. band's_warnings are the program's own codes. estimated_change_at_a_relaxed_volume_eV comes from the pressures and the bulk modulus, and isn't included in any value.", "lab_check": "This missed its check. In 14 cases in glasses of metals alone, changes between guests in the main method's mean activation over the host's own atom were set against those in measured activation energies of diffusion (Hahn et al., 1987; Dörner and Mehrer, 1991; Sharma et al., 1994; Faupel et al., 2003). They were off by a mean of 0.28 eV, or 99% of their measured size, and 3 of the 6 over 0.3 eV had the right sign. No barrier, binding, substitution energy or vacancy's energy was checked by itself.", "known_errors": "Sites differ, and one guest's barriers in one host scatter by a median 60% of their mean. A missed path leaves a barrier too high. Twice as many bowed paths from another seed moved 48 barriers by a mean of 0.000 eV (0.0% of their mean size). Going from the one k-point to the mesh moved 1309 barriers of voids and vacancies by a mean of 0.05 eV (5% of their mean size), and a 3×3×3 mesh then moved 16 voids' barriers by a mean of 0.02 eV (1% of their mean size). VASP's r²SCAN, on the same structures, differed from 23 barriers by a mean of 0.005 eV (0.5% of their mean size). The test of a top's order left 13 voids' barriers unchanged, 12 of them in metallic glasses. Three more, in trial cells of nitrides, gave no comparison, as the repeat found a lower start. No larger cell was tried.", "the_host": {"cells": "3 periodic cells with no surface, chosen from four or five for a low energy and no strong Bragg peak, though so small a cell can be partly ordered or demixed. Learned potentials quenched them from the melt (NEP89, under 1 GPa, at about 2 and 30 K/ps; PET-MAD-S 1.6 at about 60 K/ps). The learned PET-MAD-S 1.6 annealed each briefly and kept whichever of 520 or more local disturbances, swaps of unlike atoms among them, lowered it, and r²SCAN relaxed it to about zero stress. Such a glass can still settle further, and a deposited film can be more porous, less pure or crystalline.", "atoms_in_a_cell": {"Ni": 55, "W": 45}, "in_r²SCAN_without_spin": {"density_g_cm3": 14.75, "one_cell's_rough_bulk_modulus_GPa": 280, "states_at_the_Fermi_level_per_eV_and_atom": 0.85, "mean_Bader_charges_e": {"Ni": -0.38, "W": 0.46}}}, "over_the_hops": {"on_Ni_sites": {"substitution_energy_eV": {"count": 3, "mean": {"r²SCAN": 0.69, "PBEsol": 0.71, "RPBE": 0.63}, "r²SCAN's_range": [0.26, 0.91], "r²SCAN's_standard_error": 0.22, "methods'_agreement_beyond_0.05_eV": {"on_each_member's_sign": {"agree": 3, "disagree": 0}, "on_each_pair's_order": {"agree": 2, "disagree": 0, "too_close_to_tell": 1}}}, "binding_to_the_vacancy_eV": {"count": 2, "mean": {"r²SCAN": -0.01, "PBEsol": -0.03, "RPBE": 0.0}, "r²SCAN's_range": [-0.21, 0.19], "r²SCAN's_standard_error": 0.2, "methods'_agreement_beyond_0.05_eV": {"on_each_member's_sign": {"agree": 2, "disagree": 0}, "on_each_pair's_order": {"agree": 1, "disagree": 0}}}, "barrier_eV": {"count": 1, "mean": {"r²SCAN": 0.26, "PBEsol": 0.23, "RPBE": 0.26}, "methods'_agreement_beyond_0.05_eV": {"on_each_member's_sign": {"agree": 1, "disagree": 0}}}, "activation_over_the_host's_own_atom_eV": {"count": 1, "mean": {"r²SCAN": -0.23, "PBEsol": -0.19, "RPBE": -0.15}, "methods'_agreement_beyond_0.05_eV": {"on_each_member's_sign": {"agree": 1, "disagree": 0}}}}, "on_W_sites": {"barrier_eV": {"count": 1, "mean": {"r²SCAN": 0.96, "PBEsol": 0.93, "RPBE": 0.91}, "methods'_agreement_beyond_0.05_eV": {"on_each_member's_sign": {"agree": 1, "disagree": 0}}}}}, "hops": [{"hop": 1, "cell": 2, "between_sites_of": "Ni", "barrier_eV": {"r²SCAN": 0.26, "PBEsol": 0.23, "RPBE": 0.26}, "end_over_start_eV": {"r²SCAN": -0.82, "PBEsol": -0.85, "RPBE": -0.71}, "substitution_energy_eV": {"r²SCAN": 0.9, "PBEsol": 0.92, "RPBE": 0.81}, "binding_to_the_vacancy_eV": {"r²SCAN": 0.19, "PBEsol": 0.18, "RPBE": 0.18}, "activation_over_the_host's_own_atom_eV": {"r²SCAN": -0.23, "PBEsol": -0.19, "RPBE": -0.15}, "barrier_of_the_host's_own_atom_eV": {"r²SCAN": 0.3, "PBEsol": 0.24, "RPBE": 0.23}, "vacancy's_formation_energy_with_no_guest_eV": {"r²SCAN": 2.0, "PBEsol": 2.16, "RPBE": 1.98}, "log10_of_the_hop's_rate_per_s": {"100 °C": {"r²SCAN": 9.3, "PBEsol": 9.8, "RPBE": 9.4, "spread": 0.5}, "400 °C": {"r²SCAN": 11.2, "PBEsol": 11.4, "RPBE": 11.2, "spread": 0.2}}, "in_r²SCAN": {"with_no_vacancy": {"distance_from_the_site_Å": 0.2, "neighbours": {"Ni": {"count": 6, "shortest_Å": 2.43, "mean_Å": 2.65}, "W": {"count": 7, "shortest_Å": 2.57, "mean_Å": 2.82}}, "charge_e": 0.2, "volume_Å³": 14.7, "moment_μB": 0.0}, "at_the_start": {"neighbours": {"Ni": {"count": 5, "shortest_Å": 2.46, "mean_Å": 2.67}, "W": {"count": 7, "shortest_Å": 2.56, "mean_Å": 2.82}}, "charge_e": 0.22, "volume_Å³": 16.0, "moment_μB": 0.0, "atoms_near": "Ni -2.36 -0.70 -0.05; Ni 0.94 -2.28 0.33; Ni 1.44 -1.21 -1.70; W 0.61 2.47 0.31; W 2.16 0.28 1.47; W -1.66 1.46 -1.49; W -1.91 1.45 1.52; Ni 2.52 1.00 -0.93; W -1.02 -1.62 -2.14; W 0.64 1.07 -2.69; Ni 0.26 1.12 2.75; W -1.33 -2.94 0.27"}, "at_the_top": {"neighbours": {"Ni": {"count": 4, "shortest_Å": 2.38, "mean_Å": 2.59}, "W": {"count": 9, "shortest_Å": 2.58, "mean_Å": 3.03}}, "charge_e": 0.26, "volume_Å³": 16.4, "moment_μB": 0.0, "atoms_near": "Ni -2.27 -0.52 -0.51; Ni 1.20 -2.27 -0.28; W 2.39 0.44 0.87; Ni 1.63 -0.76 -1.96; W 0.82 2.54 -0.06; W -1.75 1.68 1.15; Ni 0.55 1.27 2.36; W -1.38 1.58 -1.86; W -0.81 -1.39 -2.49; W -1.13 -2.75 -0.13; Ni 2.87 1.30 -1.42; W 0.92 1.34 -3.11; W -3.01 -0.55 1.76; W 2.36 -1.90 1.87"}, "moving_most_across_the_top": "the guest", "at_the_end": {"neighbours": {"Ni": {"count": 5, "shortest_Å": 2.48, "mean_Å": 2.65}, "W": {"count": 8, "shortest_Å": 2.71, "mean_Å": 2.95}}, "charge_e": 0.45, "volume_Å³": 15.8, "moment_μB": 0.0}, "jump_Å": 1.89, "neighbours_left_behind": 5, "other_atoms_that_moved_over_1_Å": [], "band": [[0.0, 0.0], [0.1, 0.05], [0.5, 0.18], [0.9, 0.06], [1.2, -0.29], [1.6, -0.66], [1.9, -0.81], [1.9, -0.83]], "moved_with_spin": false, "rise_in_the_cell's_pressure_from_start_to_top_GPa": -0.19, "estimated_change_at_a_relaxed_volume_eV": {"barrier": 0.0}}}, {"hop": 2, "cell": 2, "between_sites_of": "W", "barrier_eV": {"r²SCAN": 0.96, "PBEsol": 0.93, "RPBE": 0.91}, "end_over_start_eV": {"r²SCAN": 0.52, "PBEsol": 0.51, "RPBE": 0.51}, "vacancy's_formation_energy_with_no_guest_eV": {"r²SCAN": 1.84, "PBEsol": 1.93, "RPBE": 1.64}, "log10_of_the_hop's_rate_per_s": {"100 °C": {"r²SCAN": 0.0, "PBEsol": 0.3, "RPBE": 0.6, "spread": 0.6}, "400 °C": {"r²SCAN": 6.0, "PBEsol": 6.2, "RPBE": 6.4, "spread": 0.4}}, "in_r²SCAN": {"at_the_start": {"neighbours": {"Ni": {"count": 6, "shortest_Å": 2.56, "mean_Å": 2.79}, "W": {"count": 8, "shortest_Å": 2.64, "mean_Å": 2.95}}, "charge_e": 0.36, "volume_Å³": 16.5, "moment_μB": 0.0, "atoms_near": "Ni -1.68 -1.91 -0.22; Ni 0.71 1.58 -1.98; W 2.40 1.07 0.20; W 0.12 1.18 2.38; Ni 0.23 2.68 0.18; W 0.20 -1.76 -2.10; Ni 1.61 -1.12 1.91; W -2.25 0.08 1.76; Ni -1.54 0.95 -2.39; W -0.63 -1.87 2.42; Ni 2.37 -0.24 -2.04; W 0.52 -3.09 0.27; W -3.12 0.12 -0.66; W 2.69 -1.85 -0.27"}, "at_the_top": {"neighbours": {"Ni": {"count": 6, "shortest_Å": 2.44, "mean_Å": 2.74}, "W": {"count": 6, "shortest_Å": 2.68, "mean_Å": 2.93}}, "charge_e": 0.48, "volume_Å³": 16.8, "moment_μB": 0.0, "atoms_near": "Ni 1.51 1.90 0.27; Ni 1.61 0.46 -1.82; Ni -0.75 -0.10 -2.45; W 1.01 0.03 2.48; W -2.42 -1.03 -0.51; W -1.54 -1.08 2.00; Ni -0.63 -2.71 -0.04; Ni -2.38 1.31 -1.22; W 2.96 -0.21 0.41; W -0.05 2.36 -2.05; Ni -2.83 1.02 1.13; Ni -1.35 3.03 0.08; Ni -1.18 1.25 2.90; W 1.10 -2.59 -1.87"}, "moving_most_across_the_top": "the guest", "at_the_end": {"neighbours": {"Ni": {"count": 8, "shortest_Å": 2.42, "mean_Å": 2.69}, "W": {"count": 5, "shortest_Å": 2.72, "mean_Å": 2.91}}, "charge_e": 0.53, "volume_Å³": 15.9, "moment_μB": 0.0}, "jump_Å": 2.17, "neighbours_left_behind": 7, "other_atoms_that_moved_over_1_Å": [], "band": [[0.0, 0.0], [0.2, 0.06], [0.5, 0.35], [0.9, 0.76], [1.4, 0.98], [1.7, 0.91], [2.0, 0.69], [2.2, 0.66]], "moved_with_spin": false, "rise_in_the_cell's_pressure_from_start_to_top_GPa": 0.23, "estimated_change_at_a_relaxed_volume_eV": {"barrier": 0.01}}}, {"hop": 3, "cell": 3, "between_sites_of": "Ni", "no_barrier": "From both sites the guest relaxed to within 1 Å of one place, so it makes no hop between them.", "substitution_energy_eV": {"r²SCAN": 0.26, "PBEsol": 0.26, "RPBE": 0.26}, "binding_to_the_vacancy_eV": {"r²SCAN": -0.21, "PBEsol": -0.25, "RPBE": -0.18}, "barrier_of_the_host's_own_atom_eV": {"r²SCAN": 1.86, "PBEsol": 1.93, "RPBE": 1.76}, "vacancy's_formation_energy_with_no_guest_eV": {"r²SCAN": 0.44, "PBEsol": 0.55, "RPBE": 0.38}, "in_r²SCAN": {"with_no_vacancy": {"distance_from_the_site_Å": 0.1, "neighbours": {"Ni": {"count": 7, "shortest_Å": 2.48, "mean_Å": 2.65}, "W": {"count": 7, "shortest_Å": 2.67, "mean_Å": 2.87}}, "charge_e": 0.38, "volume_Å³": 14.8, "moment_μB": 0.0}, "at_the_start": {"neighbours": {"Ni": {"count": 6, "shortest_Å": 2.52, "mean_Å": 2.71}, "W": {"count": 7, "shortest_Å": 2.54, "mean_Å": 2.8}}, "charge_e": 0.27, "volume_Å³": 15.3, "moment_μB": 0.0, "atoms_near": "Ni -1.91 0.81 -1.43; W 1.73 1.11 1.50; Ni 1.20 -1.58 -1.63; Ni 2.33 0.42 -0.99; Ni 0.30 0.55 -2.53; W -2.28 -1.48 0.21; W 0.54 -2.61 0.58; W -2.37 0.82 1.29; W 0.76 2.49 -1.19; W -0.36 -1.19 2.59; Ni -0.53 2.73 0.80; W -1.20 -1.78 -2.18; Ni -0.46 1.35 2.75; Ni 3.06 -1.78 0.49"}}}, {"hop": 4, "cell": 3, "between_sites_of": "Ni", "no_barrier": "From both sites the guest relaxed to within 1 Å of one place, so it makes no hop between them.", "no_binding": "The guest's places with and without the vacancy are 2.3 Å apart, so the difference between two sites would count as binding.", "doubts": ["At the start, the guest lies over 1 Å from its place in the hop of the host's own atom."], "substitution_energy_eV": {"r²SCAN": 0.91, "PBEsol": 0.96, "RPBE": 0.82}, "barrier_of_the_host's_own_atom_eV": {"r²SCAN": 0.22, "PBEsol": 0.19, "RPBE": 0.18}, "vacancy's_formation_energy_with_no_guest_eV": {"r²SCAN": 1.72, "PBEsol": 1.87, "RPBE": 1.65}, "host_settled_by_eV": {"r²SCAN": 0.02}, "in_r²SCAN": {"with_no_vacancy": {"distance_from_the_site_Å": 0.2, "neighbours": {"Ni": {"count": 7, "shortest_Å": 2.38, "mean_Å": 2.6}, "W": {"count": 5, "shortest_Å": 2.5, "mean_Å": 2.69}}, "charge_e": 0.27, "volume_Å³": 14.4, "moment_μB": 0.0}, "at_the_start": {"neighbours": {"Ni": {"count": 5, "shortest_Å": 2.39, "mean_Å": 2.6}, "W": {"count": 8, "shortest_Å": 2.6, "mean_Å": 2.94}}, "charge_e": 0.24, "volume_Å³": 15.4, "moment_μB": 0.0, "atoms_near": "Ni -1.45 1.86 0.38; Ni -0.09 -2.35 0.94; Ni -0.66 -2.07 -1.40; W 1.94 -1.66 -0.52; W 1.14 2.32 -0.67; Ni 1.36 -1.02 2.11; W 0.77 -0.36 -2.62; W -1.48 -0.25 2.31; W 0.67 1.58 2.20; Ni 2.58 0.58 0.93; W -2.02 0.10 -2.03; W -2.39 -2.52 0.57; W -0.93 2.49 -2.39"}}}], "run_times": ["r²SCAN relaxations and elastic bands in our DFT code, for a hop into a vacancy, 4 runs (99 atoms): 25 to 39 s each on one H200.", "searches for lower electronic states, and single points in r²SCAN, PBEsol and RPBE, in our DFT code, 6 runs (99 to 100 atoms): 46 to 142 s each on one H200.", "a search for paths on the learned potential PET-MAD-S 1.6, 3 runs (99 atoms): 56 to 712 s each on 4 vCPUs (AMD EPYC, Intel Xeon).", "r²SCAN relaxations and elastic bands in our DFT code, for a hop into a vacancy, 3 runs (99 atoms): 15 to 30 s each on one H100.", "searches for lower electronic states, and single points in r²SCAN, PBEsol and RPBE, in our DFT code, 8 runs (99 to 100 atoms): 38 to 131 s each on one H100.", "r²SCAN relaxations in our DFT code, of a guest on the host's site, 3 runs (100 atoms): 147 to 360 s each on 8 vCPUs (AMD EPYC, Intel Xeon).", "r²SCAN relaxation of an element's crystal in our DFT code, 2 runs (1 atoms): 7 to 9 s each on 8 vCPUs (AMD EPYC).", "PBEsol relaxation of an element's crystal in our DFT code, 2 runs (1 atoms): 7 s each on 8 vCPUs (AMD EPYC).", "RPBE relaxation of an element's crystal in our DFT code, 2 runs (1 atoms): 8 s each on 8 vCPUs (AMD EPYC)."]}